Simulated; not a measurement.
{"title": "First ligand exchange, on α-cristobalite SiO₂(101) with 4.9 single silanols per nm²: SiMe₃(OMe) binds at O–H and loses Me as CH₄", "sort": "first ligand exchange", "process": "Steps of this sort occur in an inhibitor's adsorption for area-selective deposition. These molecules and this surface are one of many combinations that were calculated for comparison, and need not be a working process.", "equation": "O–H* + SiMe₃(OMe) → O–SiMe₂(OMe)* + CH₄", "notation": "A star marks what is bound to the surface. Me is methyl and OMe is methoxo.", "surface": "α-cristobalite SiO₂(101) with 4.9 single silanols per nm²", "molecules": ["SiMe₃(OMe), methoxytrimethylsilane", "CH₄, methane"], "series": [{"series": "on several surfaces: SiMe₃(OMe) binds at X–H and loses Me as CH₄", "what_changes": "the surface", "here": "α-cristobalite SiO₂(101) with 4.9 single silanols per nm²"}, {"series": "on α-cristobalite SiO₂(101) with 4.9 single silanols per nm²: a precursor of Si binds at O–H and loses Me as CH₄", "what_changes": "the rest of the precursor", "here": "SiMe₃(OMe)"}, {"series": "on α-cristobalite SiO₂(101) with 4.9 single silanols per nm²: SiMe₃(OMe) binds at O–H and loses L as HL", "what_changes": "which ligand L reacts", "here": "Me"}], "method": {"slab": "The slab was cut from the bulk crystal, with two sheets of tetrahedra. Its lowest layers are held at the bulk's places, and their cut bonds are capped with H. Its top was annealed with the learned potential PET-MAD-S 1.6, and r²SCAN+rVV10 then chose among several forms. The cell has r²SCAN+rVV10's own lattice constants. For this record DFT relaxed all but the 40 held atoms of the slab's 112 (Si₃₂H₁₆O₆₄), in a periodic cell of 12.86 by 12.86 Å at 99° (1.63 nm²) that is 27.5 Å high.", "dft": "Plane-wave PAW DFT in our DFT code, with a cutoff of 540 eV (around which the plane waves fade out), the Γ point alone, Gaussian smearing of 0.01 eV and a dipole correction. Each gas is one molecule in a box, at the same cutoff. Structures were converged on r²SCAN+rVV10's own forces, to 0.03 eV/Å unless a doubt says otherwise, by our optimiser, in which a learned potential only chooses the next point. Each energy is then a single point with a search for lower electronic states, magnetic ones included. The values in HSE06-D3(BJ), rev-vdW-DF2, RPBE and ωB97M-V are such single points on r²SCAN+rVV10's structures, and not those methods' own minima or saddles. RPBE has no dispersion term, so can put a state that dispersion binds, as it does a large adsorbed molecule, far too high.", "search": "Paths were searched with the potential PET-MAD (PET-MAD-S 1.6, learned from r²SCAN without spin), with D3(BJ) added. From 8 choices of reacting atoms it relaxed 224 poses with the bonds half made, tried to climb from 32 of them to saddles, and drove the bonds from 20 other starts, and found 48 paths, repeats included. The choices were of these sorts: at an OH bonded to one Si, with that group's own hydrogen; at an OH bonded to one Si, whose proton is passed on by an OH bonded to one Si. A second learned potential made 192 further searches for saddles and relaxed 200 poses of the adsorbed gas. The path that is given began as the second potential's proposal. 9 of the lowest paths were then tried in DFT. The record gives one that runs downhill from the gas if there is one, and otherwise the lowest, preferring those without side reactions. Each saddle has a negative curvature in DFT, and was followed down on both sides. A lower path, or another reaction altogether, may exist. Any barrier between the gas and the path's start wasn't searched for in DFT.", "clusters": "A value “on a cluster” is the slab's in ωB97M-V, plus the named method's less ωB97M-V's on C4H16O2Si2, which is cut from each structure around the reacting atoms, with H on its 3 cut bonds. A gas is its own cluster. Those runs are our DFT code's, all-electron and scalar-relativistic, with the functionals in x2c-TZVPPall with added diffuse functions, and with no counterpoise correction. CCSD(T) is on restricted Hartree–Fock orbitals, with a frozen core and frozen natural orbitals, in x2c-TZVPPall, and MP2 adds the step to x2c-QZVPPall with diffuse functions, without extrapolating. Whatever the cluster leaves out, such as most of a molecule's binding by dispersion, stays the hybrid's. As a test of the cut, the change from r²SCAN+rVV10 to ωB97M-V in the barrier differs by 0.01 eV between cluster and slab, or 0% of that value.", "zero_point_terms": "They are harmonic, from the vibrations of 17 atoms at and around the reacting bonds, with all the others held. Each is for r²SCAN+rVV10's own states, and needn't suit a method whose value is between others. None is given for a value whose free molecule isn't wholly among those atoms.", "warnings": "The optimiser's points go through the program's interface for dynamics, which can warn of a trajectory's energy whenever the search jumps to an unrelated structure. A real change of electronic state at a given structure shows against its single point, and is then listed as a doubt."}, "known_errors": ["This sort of step missed our check against measurements. Against 4 measured apparent activation energies, of silanes with silica's OH and of water with Al–CH₃, with zero-point terms added, r²SCAN+rVV10 was off by 0.27 eV on average (31% of their mean size), and too low in 2. On the same structures the error was 0.26 eV (30%) in HSE06-D3(BJ), 0.28 eV (33%) in rev-vdW-DF2, 0.48 eV (56%) in RPBE. Of 5 differences over 0.3 eV between those cases, r²SCAN+rVV10 had the right sign in 3, and was off by 0.45 eV (55%) on average. One reference was measured in supercritical CO₂, and one is our slope through two measured rates. No barrier of a metal precursor, or on a nitride, was checked. As a rough test of energies, one molecule's ligand exchanges in r²SCAN+rVV10 released this share of a whole cycle's measured heat, which includes the film's condensation: 72% for Al₂O₃.", "In 97 random steps of this kind, searched with one potential, a second search with twice the tries found a path more than 0.1 eV lower, or one with no barrier, in 16, where barriers averaged 0.9 eV. Three slower ones hadn't ended, and neither search can find a mechanism that wasn't among its routes.", "On our structures, mostly of non-metals, VASP's single points repeated 133 of r²SCAN+rVV10's barriers to 0.008 eV on average (1% of their mean size), and 159 reaction energies to 0.012 eV (1%). A finer k-mesh moved such values by under 0.01 eV on average (under 1%), and by 0.17 eV at most.", "Energies are electronic ones, extrapolated to no smearing, with no zero-point, thermal or entropy terms and no spin–orbit coupling. They hold for this slab and coverage, and the slab's size wasn't varied for this case."], "reacting_bonds": {"site_and_mechanism": "at an OH bonded to one Si, with that group's own hydrogen", "bonds_to_form": ["H109–C118", "Si113–O105"], "bonds_to_break": ["O105–H109", "Si113–C118"]}, "outcome": "One saddle was found on the path.", "values": [{"quantity": "barrier", "definition": "The energy of the saddle less that of the adsorbed complex. The path itself starts 0.15 eV above the latter, and no barrier between those two was calculated.", "eV": {"r²SCAN+rVV10": 1.92, "CCSD(T) on a cluster": 2.16, "HSE06-D3(BJ)": 2.04, "rev-vdW-DF2": 1.91, "RPBE": 2.09, "ωB97M-V": 2.1}, "agreement": "The slab's 4 methods with dispersion span 0.19 eV, or 10% of r²SCAN+rVV10's value.", "zero_point_term_to_add_eV": {"r²SCAN+rVV10": -0.1}}, {"quantity": "saddle's energy from the gas", "definition": "The energy of the saddle less that of the reactants apart. It's negative where the saddle lies below the gas's level.", "eV": {"r²SCAN+rVV10": 1.12, "CCSD(T) on a cluster": 1.35, "HSE06-D3(BJ)": 1.18, "rev-vdW-DF2": 1.16, "RPBE": 2.1, "ωB97M-V": 1.29}, "agreement": "The slab's 4 methods with dispersion agree on the sign, and span 0.17 eV, or 15% of r²SCAN+rVV10's value. RPBE, without dispersion, has the same sign as r²SCAN+rVV10."}, {"quantity": "reverse barrier", "definition": "The energy of the saddle less that of the path's end.", "eV": {"r²SCAN+rVV10": 3.2, "CCSD(T) on a cluster": 3.46, "HSE06-D3(BJ)": 3.25, "rev-vdW-DF2": 3.08, "RPBE": 3.19, "ωB97M-V": 3.35}, "agreement": "The slab's 4 methods with dispersion span 0.27 eV, or 8% of r²SCAN+rVV10's value.", "zero_point_term_to_add_eV": {"r²SCAN+rVV10": -0.09}}, {"quantity": "adsorption energy", "definition": "The energy of the adsorbed complex less that of the reactants apart. It's negative where the gas binds, before it reacts. Only places near the reacting sites were searched.", "eV": {"r²SCAN+rVV10": -0.81, "CCSD(T) on a cluster": -0.81, "HSE06-D3(BJ)": -0.86, "rev-vdW-DF2": -0.75, "RPBE": 0.01, "ωB97M-V": -0.81}, "agreement": "The slab's 4 methods with dispersion agree on the sign, and span 0.11 eV, or 14% of r²SCAN+rVV10's value."}, {"quantity": "reaction energy", "definition": "The energy of the products apart less that of the reactants apart. It's negative where the step releases energy. The surface after was relaxed from this path's end, and may not be in its lowest form.", "eV": {"r²SCAN+rVV10": -1.9, "CCSD(T) on a cluster": -1.91, "HSE06-D3(BJ)": -1.89, "rev-vdW-DF2": -1.77, "RPBE": -1.27, "ωB97M-V": -1.87}, "agreement": "The slab's 4 methods with dispersion agree on the sign, and span 0.13 eV, or 7% of r²SCAN+rVV10's value. RPBE, without dispersion, has the same sign as r²SCAN+rVV10."}, {"quantity": "reaction energy before anything leaves", "definition": "The energy of the path's end less that of the reactants apart.", "eV": {"r²SCAN+rVV10": -2.08, "CCSD(T) on a cluster": -2.11, "HSE06-D3(BJ)": -2.08, "rev-vdW-DF2": -1.93, "RPBE": -1.08, "ωB97M-V": -2.06}, "agreement": "The slab's 4 methods with dispersion agree on the sign, and span 0.15 eV, or 7% of r²SCAN+rVV10's value. RPBE, without dispersion, has the same sign as r²SCAN+rVV10."}, {"quantity": "desorption energy of what leaves", "definition": "The energy of the products apart less that of the path's end. It includes the surface's relaxation afterwards, and no barrier to it was searched for.", "eV": {"r²SCAN+rVV10": 0.18, "CCSD(T) on a cluster": 0.19, "HSE06-D3(BJ)": 0.19, "rev-vdW-DF2": 0.15, "RPBE": -0.18, "ωB97M-V": 0.19}, "agreement": "The slab's 4 methods with dispersion agree on the sign, and span 0.04 eV, or 22% of r²SCAN+rVV10's value. RPBE, without dispersion, has the opposite sign to r²SCAN+rVV10.", "zero_point_term_to_add_eV": {"r²SCAN+rVV10": -0.05}}], "rate_constants": {"about": "log₁₀ of rates in s⁻¹ over one saddle at one site, by harmonic transition-state theory. Each takes its method's energies, and r²SCAN+rVV10's quantum vibrations of the atoms that the zero-point terms cover, with those under 50 cm⁻¹ raised to that. The spread is that of the methods with dispersion. It isn't the whole error, since tunnelling, other paths, anharmonic motion and the other atoms' entropy are left out. None is given where a barrier is too low for the theory, or from a molecule that the method binds by under 3kT. They haven't been checked against measurements, and aren't rates of growth or etching.", "tables": [{"of": "From the adsorbed complex over the saddle. The molecule can desorb instead, so this doesn't rank gases by how readily they react.", "rates": [{"celsius": 100, "log10_per_second": {"r²SCAN+rVV10": -12.7, "CCSD(T) on a cluster": -15.9, "HSE06-D3(BJ)": -14.2, "rev-vdW-DF2": -12.6, "RPBE": null, "ωB97M-V": -15.1}, "spread_in_decades": 3.3}, {"celsius": 200, "log10_per_second": {"r²SCAN+rVV10": -7.5, "CCSD(T) on a cluster": -10.1, "HSE06-D3(BJ)": -8.7, "rev-vdW-DF2": -7.4, "RPBE": null, "ωB97M-V": -9.4}, "spread_in_decades": 2.7}, {"celsius": 300, "log10_per_second": {"r²SCAN+rVV10": -4.2, "CCSD(T) on a cluster": -6.3, "HSE06-D3(BJ)": -5.2, "rev-vdW-DF2": -4.1, "RPBE": null, "ωB97M-V": -5.7}, "spread_in_decades": 2.2}, {"celsius": 400, "log10_per_second": {"r²SCAN+rVV10": -1.8, "CCSD(T) on a cluster": -3.6, "HSE06-D3(BJ)": -2.7, "rev-vdW-DF2": -1.7, "RPBE": null, "ωB97M-V": -3.1}, "spread_in_decades": 1.9}]}, {"of": "Backwards from the path's end over the saddle. The molecule can desorb instead, so this doesn't rank gases by how readily they react.", "rates": [{"celsius": 100, "log10_per_second": {"r²SCAN+rVV10": -31.0, "CCSD(T) on a cluster": -34.4, "HSE06-D3(BJ)": -31.7, "rev-vdW-DF2": -29.4, "RPBE": null, "ωB97M-V": -33.1}, "spread_in_decades": 5.0}, {"celsius": 200, "log10_per_second": {"r²SCAN+rVV10": -22.2, "CCSD(T) on a cluster": -25.0, "HSE06-D3(BJ)": -22.8, "rev-vdW-DF2": null, "RPBE": null, "ωB97M-V": -23.9}}, {"celsius": 300, "log10_per_second": {"r²SCAN+rVV10": null, "CCSD(T) on a cluster": -18.8, "HSE06-D3(BJ)": null, "rev-vdW-DF2": null, "RPBE": null, "ωB97M-V": null}}]}]}, "notes": ["A separate search over sites and conformers found no product of this equation alone that lies more than 0.05 eV below this path's."], "states": {"about": "All of these are r²SCAN+rVV10's, unless a key names another method. An atom's number is its place in the cell, and a bonded neighbour is any atom within about 1.3 times the sum of the covalent radii, which at a saddle can be a mere contact. Energies count from the surface before the step, with any arriving gas far away. An imaginary wavenumber is from DFT's curvature along a direction that the optimiser's model gave, so its size is a lower limit. Stiff vibrations are the harmonic ones above 1300 cm⁻¹, of the atoms around the reacting bonds alone. A slab's gap and edges are those of the whole thin slab at its k-points, surface states and underside included, so they aren't the material's own. Where a molecule has no bound empty level, its LUMO is a state of its box. The dipole is the whole cell's, and is positive where its positive end is on top.", "in_order": [{"state": "the surface before the step", "is": "a minimum", "lengths_Å": {"O105–H109": 0.96}, "stiff_vibrations_per_cm": [3799], "bonded_neighbours_Å": {"O105": "H109 0.96, Si81 1.63", "H109": "O105 0.96"}, "bader_charges_e": {"O105": -1.45, "H109": 0.62}, "gap_eV": {"r²SCAN+rVV10": 6.72, "HSE06-D3(BJ)": 7.77}, "band_edges_from_the_vacuum_eV": {"r²SCAN+rVV10": {"highest_filled": -8.31, "lowest_empty": -1.59}, "HSE06-D3(BJ)": {"highest_filled": -9.17, "lowest_empty": -1.4}}, "dipole_e_Å": -0.08}, {"state": "the arriving gas", "is": "a molecule of SiC₄H₁₂O", "lengths_Å": {"Si113–C118": 1.87}, "bonded_neighbours_Å": {"Si113": "O127 1.65, C114 1.86, C118 1.87, C122 1.87", "C118": "H121 1.09, H119 1.09, H120 1.09, Si113 1.87"}, "bader_charges_e": {"Si113": 3.05, "C118": -0.73}, "homo_lumo_gap_eV": {"r²SCAN+rVV10": 6.26, "HSE06-D3(BJ)": 6.7}}, {"state": "the adsorbed complex", "is": "a minimum off the path, the lowest that was found with the gas whole, which may lie at another site", "energy_eV": -0.81, "lengths_Å": {"Si113–C118": 1.86, "O127–H102": 1.65, "O127–O98": 2.64}, "bonded_neighbours_Å": {"O98": "H102 0.99, Si74 1.62", "H102": "O98 0.99", "Si113": "O127 1.68, C114 1.86, C118 1.86, C122 1.86", "C118": "H121 1.09, H119 1.09, H120 1.09, Si113 1.86", "O127": "C126 1.43, Si113 1.68"}, "bader_charges_e": {"O98": -1.51, "H102": 0.66, "Si113": 3.04, "C118": -0.76, "O127": -1.4, "sum over the atoms from the gas": 0.05}, "gap_eV": {"r²SCAN+rVV10": 5.67, "HSE06-D3(BJ)": 6.58}, "dipole_e_Å": 0.25}, {"state": "the path's start", "is": "a minimum", "energy_eV": -0.65, "lengths_Å": {"H109–C118": 3.47, "Si113–O105": 3.96, "O105–H109": 0.96, "Si113–C118": 1.86}}, {"state": "the saddle", "is": "a saddle", "energy_eV": 1.12, "lengths_Å": {"H109–C118": 1.31, "Si113–O105": 1.98, "O105–H109": 1.27, "Si113–C118": 2.13}, "angles_deg": {"O105–H109–C118": 160, "Si113–C118–H109": 59, "H109–O105–Si113": 64, "C118–Si113–O105": 76}, "imaginary_wavenumber_per_cm": 973, "bonded_neighbours_Å": {"O105": "Si81 1.61, Si113 1.98", "H109": "C118 1.31, Si113 1.84", "Si113": "O127 1.69, O105 1.98, H109 1.84, C122 1.86, C114 1.89, C118 2.13", "C118": "H121 1.09, H120 1.09, H119 1.10, H109 1.31, Si113 2.13"}, "bader_charges_e": {"O105": -1.57, "H109": 0.45, "Si113": 3.06, "C118": -0.65}, "gap_eV": {"r²SCAN+rVV10": 5.87, "HSE06-D3(BJ)": 6.64}, "dipole_e_Å": 0.47}, {"state": "the path's end", "is": "a minimum", "energy_eV": -2.08, "lengths_Å": {"H109–C118": 1.09, "Si113–O105": 1.62, "O105–H109": 3.27, "Si113–C118": 4.5}, "bonded_neighbours_Å": {"O105": "Si81 1.60, Si113 1.62", "H109": "C118 1.09", "Si113": "O105 1.62, O127 1.68, C114 1.84, C122 1.85", "C118": "H119 1.09, H121 1.09, H120 1.09, H109 1.09"}, "bader_charges_e": {"O105": -1.69, "H109": 0.01, "Si113": 3.15, "C118": 0.0}, "gap_eV": {"r²SCAN+rVV10": 6.31, "HSE06-D3(BJ)": 7.15}, "dipole_e_Å": 0.47}, {"state": "the surface after the step", "is": "a minimum", "lengths_Å": {"Si113–O105": 1.62}, "bonded_neighbours_Å": {"O105": "Si81 1.60, Si113 1.62", "Si113": "O105 1.62, O127 1.68, C114 1.84, C122 1.85"}, "bader_charges_e": {"O105": -1.69, "Si113": 3.15}, "gap_eV": {"r²SCAN+rVV10": 6.3, "HSE06-D3(BJ)": 7.14}, "band_edges_from_the_vacuum_eV": {"r²SCAN+rVV10": {"highest_filled": -7.27, "lowest_empty": -0.96}, "HSE06-D3(BJ)": {"highest_filled": -7.98, "lowest_empty": -0.84}}, "dipole_e_Å": 0.49}, {"state": "the leaving gas", "is": "a molecule of CH₄", "lengths_Å": {"H109–C118": 1.09}, "bonded_neighbours_Å": {"H109": "C118 1.09", "C118": "H119 1.09, H121 1.09, H109 1.09, H120 1.09"}, "bader_charges_e": {"H109": -0.01, "C118": 0.02}, "homo_lumo_gap_eV": {"r²SCAN+rVV10": 9.74, "HSE06-D3(BJ)": 10.18}}]}, "structures": {"about": "Positions in Å of the reacting groups and the atoms that hold them, with the vacuum along +z. The slab is periodic in its plane, so two bonded atoms may be printed a cell apart. The minima and saddles are r²SCAN+rVV10's.", "the path's start": "Si81 5.10 12.24 12.76; O105 4.97 11.50 14.21; H109 5.68 11.69 14.84; Si113 2.57 10.48 17.19; C114 1.67 10.14 18.79; H115 1.60 9.07 19.00; H116 0.65 10.54 18.76; H117 2.19 10.60 19.63; C118 4.22 9.61 17.20; H119 4.78 9.81 16.28; H120 4.83 9.94 18.04; H121 4.11 8.53 17.29; C122 2.72 12.30 16.85; H123 3.34 12.79 17.60; H124 1.74 12.78 16.86; H125 3.18 12.46 15.87; C126 1.33 8.54 15.73; O127 1.65 9.92 15.91; H128 2.18 7.99 15.33; H129 0.50 8.47 15.02; H130 1.01 8.08 16.67", "the saddle": "Si81 5.09 12.25 12.77; O105 4.97 11.49 14.18; H109 5.89 11.04 14.95; Si113 4.41 11.08 16.04; C114 4.33 10.47 17.83; H115 4.65 9.43 17.99; H116 3.31 10.57 18.21; H117 4.96 11.10 18.46; C118 6.47 10.55 16.01; H119 7.31 10.58 15.29; H120 6.79 11.15 16.86; H121 6.38 9.50 16.27; C122 3.92 12.87 16.23; H123 4.82 13.49 16.29; H124 3.33 13.04 17.13; H125 3.37 13.22 15.36; C126 2.59 8.99 15.93; O127 3.35 10.02 15.28; H128 3.24 8.27 16.41; H129 2.00 8.49 15.16; H130 1.91 9.42 16.68", "the path's end": "Si81 5.12 12.27 12.81; O105 4.98 11.67 14.29; H109 8.23 11.91 14.58; Si113 4.53 11.00 15.69; C114 5.94 10.12 16.49; H115 6.43 9.45 15.78; H116 5.60 9.52 17.34; H117 6.68 10.83 16.85; C118 8.95 11.80 15.39; H119 9.92 12.15 15.05; H120 8.64 12.41 16.24; H121 9.02 10.76 15.68; C122 3.71 12.26 16.77; H123 4.40 13.06 17.02; H124 3.36 11.82 17.71; H125 2.85 12.70 16.27; C126 2.76 8.96 16.11; O127 3.37 9.88 15.19; H128 3.49 8.23 16.46; H129 1.97 8.44 15.57; H130 2.32 9.49 16.96"}, "run_times": ["search for the step's paths with the learned potential PET-MAD and D3(BJ) (130 atoms): 4,841 s on 16 vCPUs (AMD EPYC).", "first guesses at the step's saddles with the learned potential PET-MAD and D3(BJ) (130 atoms): 989 s on 16 vCPUs (AMD EPYC).", "searches for saddles and their ends with a learned potential, and not DFT, 3 runs (130 atoms): 20 to 350 s each on one shared H100.", "turning groups about their bonds, with no energies: 3 s on 4 vCPUs (AMD EPYC).", "relaxations with a learned potential, and not DFT, 2 runs (125 to 130 atoms): 35 to 61 s each on one shared H100.", "checks of the proposed structures with the learned potential PET-MAD and D3(BJ), 2 runs (130 atoms): 32 to 229 s each on 8 vCPUs (AMD EPYC).", "r²SCAN+rVV10 relaxation in our DFT code, with the learned potential PET-MAD choosing the steps, 11 runs (112 to 130 atoms): 40 to 93 s each on 16 vCPUs (AMD EPYC, Intel Xeon).", "r²SCAN+rVV10 single point in our DFT code, with a search for lower electronic states, 14 runs (112 to 130 atoms): 43 to 139 s each on 16 vCPUs (AMD EPYC, Intel Xeon).", "r²SCAN+rVV10 relaxation of a molecule in our DFT code, with the learned potential PET-MAD choosing the steps, 3 runs (5 to 18 atoms): 21 to 40 s each on 8 vCPUs (AMD EPYC).", "r²SCAN+rVV10 single point of a molecule in our DFT code, with a search for lower electronic states, 3 runs (5 to 18 atoms): 19 to 50 s each on 8 vCPUs (AMD EPYC, Intel Xeon).", "r²SCAN+rVV10 search for saddles and their ends in our DFT code, with the learned potential PET-MAD choosing the steps (130 atoms): 1,560 s on 16 vCPUs (AMD EPYC).", "search for the lowest product with the learned potential PET-MAD and D3(BJ) (130 atoms): 470 s on 16 vCPUs (AMD EPYC).", "rev-vdW-DF2 single point of a molecule in our DFT code, with a search for lower electronic states, 2 runs (5 to 18 atoms): 12 to 39 s each on 8 vCPUs (AMD EPYC).", "RPBE single point of a molecule in our DFT code, with a search for lower electronic states, 2 runs (5 to 18 atoms): 10 to 22 s each on 8 vCPUs (AMD EPYC, Intel Xeon).", "HSE06-D3(BJ) single point of a molecule in our DFT code, with a search for lower electronic states, 2 runs (5 to 18 atoms): 16 to 59 s each on 8 vCPUs (AMD EPYC).", "ωB97M-V single point of a molecule in our DFT code, with a search for lower electronic states, 2 runs (5 to 18 atoms): 48 to 114 s each on 8 vCPUs (AMD EPYC, Intel Xeon).", "rev-vdW-DF2 single point in our DFT code, with a search for lower electronic states (112 atoms): 34 s on 16 vCPUs (AMD EPYC).", "RPBE single point in our DFT code, with a search for lower electronic states (112 atoms): 29 s on 16 vCPUs (AMD EPYC).", "HSE06-D3(BJ) single point in our DFT code, with a search for lower electronic states (112 atoms): 18 s on one H200.", "ωB97M-V single point in our DFT code, with a search for lower electronic states (112 atoms): 29 s on one H200.", "rev-vdW-DF2 single points on 4 structures in our DFT code, with a search for lower electronic states (130 atoms): 171 s on 16 vCPUs (AMD EPYC).", "RPBE single points on 4 structures in our DFT code, with a search for lower electronic states (130 atoms): 177 s on 16 vCPUs (AMD EPYC).", "HSE06-D3(BJ) single points on 4 structures in our DFT code, with a search for lower electronic states (130 atoms): 47 s on one H200.", "ωB97M-V single points on 4 structures in our DFT code, with a search for lower electronic states (130 atoms): 99 s on one H200.", "r²SCAN+rVV10 force constants by finite differences in our DFT code, 5 runs (112 to 130 atoms): 117 to 1,431 s each on 16 vCPUs (AMD EPYC, Intel Xeon).", "r²SCAN+rVV10 force constants by finite differences in our DFT code, 2 runs (5 to 18 atoms): 73 to 468 s each on 8 vCPUs (AMD EPYC).", "single points of a molecule or a capped cluster in HSE06-D3(BJ), ωB97M-V, r²SCAN+rVV10, in a triple-zeta basis, in our DFT code, 7 runs (5 to 24 atoms): 5 to 27 s each on 8 vCPUs (AMD EPYC, Intel Xeon).", "CCSD(T) of a molecule or a capped cluster in a triple-zeta basis, with MP2 in a quadruple-zeta one, in our DFT code, 2 runs (5 to 6 atoms): 7 to 9 s each on 8 vCPUs (AMD EPYC).", "CCSD(T) of a molecule or a capped cluster in a triple-zeta basis, with MP2 in a quadruple-zeta one, in our DFT code, 5 runs (18 to 24 atoms): 48 to 136 s each on 16 vCPUs (AMD EPYC)."]}